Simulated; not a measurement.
{"material": "amorphous SiO₂/largely crystalline HfO₂ with an oxide layer of 50% Lu and 50% Y", "family": "dipole layers between amorphous silica and largely crystalline hafnia", "design": {"dopant": "Lu", "codopant": "Y", "share": 50}, "added_cations_1e14_per_cm2": {"Lu": 3.63, "Y": 3.63}, "method": "Learned potentials made this structure. NEP89 quenched the two films, and PET-MAD relaxed them, and then, with every mass set to 25 u, melted the middle of the stack at 5000 K, held it at 3200 K for 4.5 ps, cooled it to 1400 K in 9 ps and then to 100 K, and relaxed it. r²SCAN at 500 eV (PAW, Γ point, dipole correction) then relaxed it for up to 12 steps, towards 0.12 eV/Å. Atoms tagged 0 stayed where the potentials put them, and those tagged 2 moved as one body. The undoped stacks' and crystalline oxides' values were calculated beforehand in the DFT code, with the same PAW files. A threshold shift is the vacuum step of a blank, which is the same stack with a layer of HfO₂, less this stack's.", "check_against_measurements": "This method missed its check: for six elements, differences between mean shifts were 0.32 V off, where 0.25 was allowed and predicting no change gives 0.44. That supports a large change's direction, and not its size. The other quantities are unchecked. No measured shift was compared for Lu. Measured with Y alone, in other stacks: −0.14 V for 0.1 nm of its oxide, and −0.22 V for 0.7 nm (Zheng et al., IEEE Transactions on Electron Devices, 2022).", "limits": "There is no silicon channel, gate metal or fixed charge, and the layer was put at the interface by hand. The potentials have no explicit long-range electrostatics. PET-MAD's energies favour large dipoles more than r²SCAN's do, so it probably exaggerates differences between layers. The slab's free faces can set its gap. The melt's height is fixed by an assumed volume for each oxide, which the added thickness mostly repeats.", "note": "This is one small glass. Its step scatters from glass to glass by 0.6 to 1.2 V, depending on the layer, so only the mean of many is a prediction. A state's shares are as the DFT code divides it among the atoms, and another division would give other shares.", "zero_of_the_shifts": "The blank only adds HfO₂ to HfO₂, which should shift nothing, yet its vacuum step lies 0.26 ± 0.05 V from that of the stack with no layer, for an unknown cause. So the zero of these shifts is unsure by about that much, and those from the blank were mostly more negative than the measured ones.", "threshold_shift_of_all_cells_V": {"mean": -0.373, "standard_error": 0.077, "cells": 128, "mean_from_the_stack_with_no_layer": -0.108}, "r2SCAN": {"vacuum_step_hafnia_less_silica_eV": -3.138, "slab_gap_eV": 2.737, "highest_filled_state_shares": {"O": 0.9, "Si": 0.04, "Hf": 0.0, "Lu": 0.05, "Y": 0.01}, "lowest_empty_state_shares": {"O": 0.41, "Si": 0.0, "Hf": 0.59, "Lu": 0.0, "Y": 0.0}, "threshold_shift_V": 1.463, "largest_force_left_eV_per_angstrom": 0.091, "dopants": {"Lu": {"effective_coordination_number": 5.49, "oxygen_bond_angstrom": 2.206, "share_of_its_oxygens_on_Si": 0.33, "share_of_its_oxygens_on_Hf": 0.67}, "Y": {"effective_coordination_number": 4.99, "oxygen_bond_angstrom": 2.263, "share_of_its_oxygens_on_Si": 0.53, "share_of_its_oxygens_on_Hf": 0.47}}, "Si_O_Si_bridges": 41, "oxygens_on_one_Si": 14, "O_O_bonds": 0}, "structure_from_the_learned_potentials": {"cell_angstrom": [10.5, 10.5, 29.0], "elements": "O O O Si O O O Si Si Si O O O O Si O O O O O O O O O O Si Si O O O Si Si O Si O O Si O O O Si Si Si O Si O O Si O O O O O O O O Si O Si O O Si Si O Si O Si Si O Si O O O Hf O O Hf O O Hf O O O Hf O O Hf Hf Hf O O Hf Hf O O O Hf Hf O O O O O O O Hf O Hf Hf Hf O O O O O O O Hf O O Hf O O Hf O Hf O O O Hf Hf O Hf O O O O O O O O Hf Hf O Lu Lu Y O O O Lu O Y O O O O O Y O O Lu O Y", "tags": "10011101101011011000001010011010111000100000101001110010001011000011011122122111111212222111221121222212211112121222111122112111111121211222212111111111111111111111", "positions_angstrom": [[6.943, 9.921, 9.613], [8.244, 7.063, 5.093], [1.873, 1.411, 6.912], [3.753, 6.219, 11.191], [9.966, 9.793, 14.251], [2.512, 6.235, 10.095], [1.326, 9.439, 7.181], [6.652, 5.896, 10.763], [10.084, 2.785, 9.524], [7.905, 9.722, 8.388], [4.242, 5.319, 12.631], [9.821, 8.393, 6.371], [7.433, 6.98, 11.687], [1.77, 3.825, 12.381], [4.308, 3.884, 6.302], [0.902, 10.346, 11.633], [5.962, 2.929, 9.677], [9.495, 9.501, 8.718], [7.973, 9.884, 5.178], [5.726, 4.216, 5.578], [7.394, 2.097, 5.445], [3.8, 10.243, 7.406], [6.553, 4.042, 14.153], [7.485, 3.846, 7.495], [7.386, 5.793, 9.336], [7.238, 3.66, 5.882], [0.405, 1.994, 6.662], [1.087, 3.109, 9.959], [3.502, 10.075, 12.258], [1.698, 5.361, 7.648], [4.281, 8.741, 12.733], [2.68, 9.256, 8.029], [3.59, 3.913, 10.429], [2.374, 0.012, 11.099], [9.258, 1.809, 10.503], [7.784, 0.582, 7.508], [1.443, 4.853, 6.118], [3.001, 4.612, 5.607], [5.766, 8.919, 12.124], [8.394, 4.509, 5.103], [8.338, 4.94, 8.353], [3.43, 1.327, 7.302], [1.965, 6.646, 8.587], [0.536, 7.417, 8.644], [7.307, 8.478, 12.291], [4.382, 4.26, 7.905], [9.331, 4.206, 9.381], [0.031, 8.687, 7.774], [7.431, 8.528, 7.35], [2.555, 9.752, 9.628], [1.361, 4.107, 17.996], [3.416, 7.543, 12.086], [0.649, 3.451, 6.025], [0.347, 5.81, 5.314], [5.14, 6.376, 10.396], [4.195, 2.248, 6.214], [9.213, 5.822, 5.63], [9.158, 5.789, 7.256], [5.49, 4.15, 12.92], [9.852, 1.128, 5.781], [4.451, 8.713, 14.361], [2.271, 3.108, 11.048], [8.248, 0.815, 5.954], [3.086, 7.684, 7.969], [8.273, 8.459, 5.935], [10.147, 2.132, 8.057], [0.354, 6.462, 15.521], [4.507, 3.286, 9.204], [3.798, 1.894, 8.774], [9.019, 8.594, 14.674], [9.701, 7.136, 14.59], [8.384, 9.522, 11.83], [9.086, 1.068, 21.631], [5.162, 9.904, 22.332], [0.866, 2.511, 20.159], [3.888, 2.762, 23.529], [5.361, 6.225, 22.019], [8.276, 7.662, 18.713], [9.489, 7.908, 21.241], [3.026, 3.255, 17.089], [3.884, 4.886, 16.241], [7.958, 2.723, 19.219], [9.473, 10.338, 19.431], [2.781, 7.787, 23.276], [8.523, 8.95, 16.227], [0.994, 4.438, 21.836], [5.255, 2.692, 21.989], [7.715, 1.025, 23.167], [0.324, 6.434, 21.819], [8.151, 3.144, 16.355], [5.651, 1.775, 19.353], [7.468, 0.718, 19.759], [2.541, 4.441, 23.139], [3.342, 9.742, 23.724], [8.934, 4.015, 21.371], [7.206, 6.635, 20.93], [10.423, 2.636, 22.096], [0.857, 0.817, 18.806], [5.961, 8.173, 22.821], [6.81, 6.012, 23.516], [3.748, 4.345, 21.494], [6.276, 4.41, 21.612], [4.913, 6.736, 19.774], [8.675, 9.546, 23.13], [1.087, 8.382, 22.366], [9.867, 3.826, 17.204], [2.28, 2.654, 15.332], [4.628, 6.001, 17.816], [7.846, 4.816, 19.764], [7.936, 7.646, 22.691], [4.321, 9.949, 16.622], [9.084, 2.695, 23.649], [3.746, 4.276, 18.826], [1.41, 2.771, 23.701], [1.512, 6.196, 23.58], [1.065, 0.779, 22.161], [6.946, 9.396, 20.763], [2.869, 8.074, 19.73], [0.017, 1.928, 17.335], [3.068, 7.402, 17.878], [10.173, 9.875, 21.568], [3.815, 7.815, 21.618], [4.4, 9.414, 19.574], [4.507, 0.474, 18.306], [6.099, 0.082, 23.907], [2.037, 4.294, 19.855], [6.694, 10.156, 18.201], [4.689, 2.114, 16.788], [1.686, 6.311, 20.227], [9.68, 8.666, 17.83], [7.608, 2.292, 14.387], [0.087, 4.875, 15.665], [7.848, 4.338, 23.014], [6.41, 4.922, 18.344], [6.378, 0.964, 21.602], [9.414, 5.056, 18.702], [2.716, 1.436, 18.356], [6.609, 2.777, 23.497], [9.24, 6.071, 23.027], [3.765, 0.966, 21.653], [3.966, 6.053, 23.538], [6.456, 8.119, 19.273], [2.641, 1.161, 23.3], [0.745, 9.972, 17.197], [9.626, 0.583, 12.36], [6.474, 2.976, 17.596], [4.087, 1.131, 14.614], [1.833, 6.667, 14.889], [0.292, 7.292, 16.936], [2.775, 1.588, 11.17], [6.223, 9.231, 15.851], [4.46, 2.936, 13.323], [2.625, 4.573, 14.121], [9.584, 1.909, 14.2], [6.409, 0.809, 15.107], [5.81, 7.561, 17.304], [6.48, 4.535, 11.663], [7.435, 1.603, 12.577], [2.629, 8.639, 15.875], [7.52, 8.432, 13.99], [2.282, 10.456, 14.84], [0.534, 0.918, 15.404], [1.392, 9.492, 19.854], [7.072, 1.354, 10.492]]}, "structure_after_r2SCAN": {"cell_angstrom": [10.5, 10.5, 29.0], "elements": "O O O Si O O O Si Si Si O O O O Si O O O O O O O O O O Si Si O O O Si Si O Si O O Si O O O Si Si Si O Si O O Si O O O O O O O O Si O Si O O Si Si O Si O Si Si O Si O O O Hf O O Hf O O Hf O O O Hf O O Hf Hf Hf O O Hf Hf O O O Hf Hf O O O O O O O Hf O Hf Hf Hf O O O O O O O Hf O O Hf O O Hf O Hf O O O Hf Hf O Hf O O O O O O O O Hf Hf O Lu Lu Y O O O Lu O Y O O O O O Y O O Lu O Y", "tags": "10011101101011011000001010011010111000100000101001110010001011000011011122122111111212222111221121222212211112121222111122112111111121211222212111111111111111111111", "positions_angstrom": [[7.003, 9.99, 9.642], [8.244, 7.063, 5.093], [1.873, 1.411, 6.912], [3.744, 6.386, 11.163], [9.945, 9.798, 14.19], [2.5, 6.248, 10.106], [1.326, 9.439, 7.181], [6.594, 5.901, 10.703], [10.182, 2.855, 9.484], [7.905, 9.722, 8.388], [4.143, 5.444, 12.566], [9.821, 8.393, 6.371], [7.379, 6.883, 11.727], [1.627, 3.956, 12.204], [4.308, 3.884, 6.302], [1.032, 10.028, 11.758], [5.999, 2.972, 9.578], [9.495, 9.501, 8.718], [7.973, 9.884, 5.178], [5.726, 4.216, 5.578], [7.394, 2.097, 5.445], [3.8, 10.243, 7.406], [6.42, 3.987, 13.998], [7.485, 3.846, 7.495], [7.373, 5.823, 9.302], [7.238, 3.66, 5.882], [0.405, 1.994, 6.662], [1.167, 3.39, 9.702], [3.689, 10.325, 12.087], [1.698, 5.361, 7.648], [4.392, 8.938, 12.557], [2.68, 9.256, 8.029], [3.64, 3.847, 10.442], [2.359, 0.014, 11.061], [9.516, 1.831, 10.533], [7.784, 0.582, 7.508], [1.443, 4.853, 6.118], [3.001, 4.612, 5.607], [5.865, 8.966, 11.942], [8.394, 4.509, 5.103], [8.338, 4.94, 8.353], [3.43, 1.327, 7.302], [1.965, 6.646, 8.587], [0.536, 7.417, 8.644], [7.354, 8.425, 12.205], [4.382, 4.26, 7.905], [9.239, 4.163, 9.426], [0.031, 8.687, 7.774], [7.431, 8.528, 7.35], [2.546, 9.774, 9.605], [1.236, 4.079, 17.772], [3.453, 7.762, 11.981], [0.649, 3.451, 6.025], [0.347, 5.81, 5.314], [5.118, 6.475, 10.34], [4.195, 2.248, 6.214], [9.213, 5.822, 5.63], [9.158, 5.789, 7.256], [5.326, 4.193, 12.802], [9.852, 1.128, 5.781], [4.517, 8.961, 14.187], [2.201, 3.212, 10.92], [8.248, 0.815, 5.954], [3.086, 7.684, 7.969], [8.273, 8.459, 5.935], [10.147, 2.132, 8.057], [0.317, 6.501, 15.331], [4.516, 3.278, 9.182], [3.798, 1.894, 8.774], [8.967, 8.62, 14.589], [9.618, 7.15, 14.455], [8.582, 9.267, 11.741], [8.881, 1.007, 21.366], [4.958, 9.844, 22.066], [0.676, 2.476, 19.926], [3.684, 2.701, 23.264], [5.157, 6.164, 21.754], [8.183, 7.641, 18.501], [9.308, 7.856, 20.984], [2.932, 3.262, 16.884], [3.776, 4.878, 16.01], [7.844, 2.641, 18.894], [9.339, 10.328, 19.207], [2.577, 7.727, 23.01], [8.491, 8.957, 16.145], [0.789, 4.377, 21.571], [5.051, 2.631, 21.724], [7.511, 0.964, 22.902], [0.12, 6.373, 21.554], [8.152, 3.256, 16.029], [5.512, 1.795, 19.156], [7.319, 0.705, 19.532], [2.337, 4.38, 22.873], [3.138, 9.682, 23.459], [8.721, 3.938, 21.107], [7.046, 6.546, 20.669], [10.219, 2.575, 21.83], [0.697, 0.814, 18.556], [5.756, 8.113, 22.555], [6.606, 5.952, 23.251], [3.543, 4.284, 21.228], [6.071, 4.35, 21.347], [4.8, 6.7, 19.536], [8.471, 9.485, 22.864], [0.883, 8.322, 22.101], [9.818, 3.87, 16.924], [2.134, 2.676, 15.167], [4.546, 5.967, 17.566], [7.662, 4.709, 19.454], [7.732, 7.586, 22.425], [4.238, 9.951, 16.494], [8.88, 2.634, 23.383], [3.587, 4.331, 18.604], [1.206, 2.71, 23.436], [1.307, 6.136, 23.315], [0.861, 0.718, 21.895], [6.86, 9.339, 20.551], [2.726, 8.025, 19.451], [-0.132, 1.932, 17.121], [2.994, 7.395, 17.614], [9.968, 9.814, 21.302], [3.611, 7.754, 21.352], [4.228, 9.419, 19.436], [4.34, 0.489, 18.161], [5.895, 0.021, 23.641], [1.876, 4.267, 19.622], [6.544, 10.146, 18.004], [4.528, 2.08, 16.601], [1.518, 6.272, 19.983], [9.677, 8.613, 17.72], [7.626, 2.311, 14.102], [0.134, 4.891, 15.388], [7.643, 4.278, 22.749], [6.269, 4.78, 17.999], [6.174, 0.903, 21.337], [9.252, 5.012, 18.451], [2.569, 1.455, 18.205], [6.405, 2.717, 23.232], [9.036, 6.01, 22.761], [3.561, 0.905, 21.388], [3.762, 5.992, 23.273], [6.371, 8.076, 19.052], [2.436, 1.1, 23.034], [0.675, 9.969, 16.962], [9.728, 0.412, 12.202], [6.449, 2.824, 17.162], [4.038, 1.165, 14.404], [1.779, 6.773, 14.693], [0.211, 7.207, 16.803], [2.357, 1.627, 11.096], [6.201, 9.316, 15.755], [4.244, 3.028, 13.19], [2.426, 4.608, 13.975], [9.587, 1.91, 13.93], [6.466, 0.987, 15.129], [5.734, 7.55, 17.096], [6.328, 4.528, 11.552], [7.355, 1.472, 12.379], [2.602, 8.704, 15.626], [7.463, 8.51, 13.916], [2.259, 10.527, 14.636], [0.493, 0.963, 15.211], [1.166, 9.353, 19.529], [7.265, 1.507, 10.255]]}, "run_times": ["melt and quench of 2 cells with the learned potential PET-MAD, 64 runs (164 atoms): 2,047 to 5,212 s each on 4 vCPUs (AMD EPYC, Intel Xeon).", "r²SCAN relaxation, 128 runs (164 atoms): 135 to 1,045 s each on 16 vCPUs (AMD EPYC, Intel Xeon).", "HSE06 single point, 4 runs (164 atoms): 810 to 1,024 s each on 16 vCPUs (Intel Xeon)."]}